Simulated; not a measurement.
{"material": "amorphous Hf₆₇Si₁₆Ti₉Zr₈ oxide", "family": "amorphous high-κ oxides", "design": {"base": "Hf", "second": "Zr", "second_percent": 8, "third": "Si", "third_percent": 16, "fourth": "Ti", "fourth_percent": 9, "nitrogen": 0}, "nominal_atomic_percent": {"Hf": 22.33, "O": 66.67, "Si": 5.33, "Ti": 3.0, "Zr": 2.67}, "method": "One cell of this glass, which learned potentials quenched from the melt and DFT then relaxed. One cell's values scatter about the glass's. Springs kept the hot anions from pairing. So fast a quench leaves more disorder than a real glass has, and the composition may really crystallise or unmix. VASP then calculated the cells in r²SCAN+rVV10 at one k-point, without spin. A cell counts as relaxed if no force is over 0.15 eV/Å. A learned potential proposes how the ions follow a strain or a field, and directions in which it slides are pinned. That can leave one cell's modulus a fifth too high. The moduli are Voigt's averages, an upper bound. Neighbours are counted within 1.32 times the cation's usual distance to its three nearest anions, and their means are over the cations. The mean bond length averages each kind of bond's median. The formation energy is from the elements' crystals and molecules, whose runs had their own cutoff and k-meshes, with no correction. The electrons' responses are plain r²SCAN's. The spectrum is of independent electrons on a finer mesh, with the empty bands raised by HSE06's shift. Tauc's line is fitted where α is 30,000 to 200,000 per cm, and no gap is given where it ends well below the cells' lowest transitions. The index is at 633 nm, from ε∞ in a finite field, with that spectrum's dispersion.", "check_against_measurements": {"summary": "Against measurements on dense films and bulk glasses of oxides and oxynitrides, this method's mean error, and its root-mean-square error in a change, were: density 1% low and 5% (45 cases); Young's modulus 18% low and 21% (29 cases); index 1% high and 3% (34 cases); dielectric constant κ 3% low and 37% (76 cases); Tauc gap 13% low and 23% (31 cases, and 1 with no value). Over amorphous materials of all sorts, they were 1% high and 2% for 50 bond lengths, and 1% high and 13% for 53 coordination numbers. No formation energy or thermal conductivity was compared.", "properties": {"density": {"bar": "met", "least_change_taken_as_resolved": "12%"}, "Young's modulus": {"bar": "missed, with an error in a change of 21% (23% among films), against a bar of 11% and 64% for predicting no change", "least_change_taken_as_resolved": "26%"}, "refractive index": {"bar": "missed, with an error in a change of 4.1% among films, against a bar of 3.5% and 19% for predicting no change", "least_change_taken_as_resolved": "7%"}, "dielectric constant κ": {"bar": "missed, with an error in a change of 37% (45% among films), against a bar of 15% and 90% for predicting no change", "least_change_taken_as_resolved": "57%"}, "Tauc gap": {"bar": "missed, with an error in a change of 23%, against a bar of 9% and 39% for predicting no change", "least_change_taken_as_resolved": "26%"}, "mean bond length": {"bar": "missed, with an error in a change of 2.7% among films, against a bar of 2% and 22% for predicting no change", "least_change_taken_as_resolved": "4%"}, "mean coordination number": {"bar": "missed, with an error in a change of 13% (15% among films), against a bar of 10% and 69% for predicting no change", "least_change_taken_as_resolved": "17%"}}}, "atoms_in_the_cell": {"Hf": 22, "O": 66, "Si": 5, "Ti": 3, "Zr": 3}, "density_g_per_cm3": 7.418, "youngs_modulus_gpa": 124.694, "mean_coordination": 5.788, "mean_bond_length_angstrom": 2.04, "formation_energy_ev_per_atom": -3.535, "static_dielectric_constant": 16.626, "refractive_index": 2.032, "tauc_gap_ev": 4.16, "bulk_modulus_gpa": 93.884, "shear_modulus_gpa": 48.76, "electronic_dielectric_constant": 4.008, "hse06_gap_between_levels_at_gamma_ev": 4.631, "failures": [], "structure_from_the_learned_potential": {"cubic_cell_side_angstrom": 10.766, "positions_angstrom": {"Hf": [[0.186, 4.127, 4.895], [1.642, 4.937, 1.899], [8.897, 8.51, 1.08], [7.742, 4.103, 5.703], [1.793, 3.296, 9.971], [6.051, 10.027, 3.166], [7.406, 6.138, 9.161], [7.698, 4.857, 2.364], [9.902, 1.302, 6.339], [5.427, 7.548, 6.247], [7.327, 1.322, 8.564], [1.23, 9.198, 7.123], [5.0, 3.46, 3.537], [5.078, 4.234, 7.998], [1.248, 1.426, 2.407], [0.1, 6.275, 9.542], [2.437, 5.606, 7.323], [8.458, 1.568, 3.356], [2.74, 8.913, 3.539], [9.47, 7.275, 6.524], [5.623, 1.519, 5.966], [5.742, 8.768, 10.047]], "O": [[1.141, 9.64, 9.113], [9.581, 5.261, 5.963], [8.581, 3.454, 1.279], [3.798, 0.692, 6.865], [2.718, 8.922, 1.599], [6.106, 10.575, 7.217], [9.499, 0.195, 4.628], [5.676, 2.322, 7.92], [1.954, 3.009, 1.326], [4.417, 10.013, 9.189], [1.792, 5.519, 5.354], [1.045, 0.367, 6.428], [10.437, 7.478, 0.308], [4.544, 2.526, 1.889], [10.103, 9.167, 6.793], [3.156, 3.664, 7.088], [1.174, 4.717, 8.597], [6.7, 0.684, 4.415], [9.366, 0.742, 8.204], [9.54, 7.885, 4.513], [7.074, 4.951, 7.478], [4.516, 5.836, 6.612], [2.0, 7.21, 10.234], [7.868, 9.111, 2.764], [7.123, 10.571, 10.016], [9.184, 6.933, 8.473], [0.695, 4.969, 0.231], [7.461, 7.716, 10.595], [4.234, 10.085, 3.858], [0.019, 4.69, 3.04], [9.081, 5.068, 10.039], [8.149, 2.773, 9.496], [3.706, 5.842, 8.9], [1.302, 8.614, 5.067], [3.377, 5.196, 0.669], [7.168, 3.206, 3.601], [7.379, 5.605, 4.292], [9.318, 2.869, 4.814], [10.629, 8.992, 2.377], [1.602, 1.704, 8.873], [6.02, 4.759, 9.845], [1.306, 0.35, 0.672], [0.426, 2.843, 6.567], [10.119, 1.517, 2.362], [3.976, 8.869, 6.884], [5.846, 4.703, 1.841], [3.846, 3.304, 9.734], [7.288, 0.804, 1.882], [7.548, 7.441, 6.101], [3.5, 4.774, 3.579], [8.34, 6.736, 2.244], [4.589, 7.453, 0.083], [1.496, 2.586, 4.257], [1.467, 10.566, 3.589], [4.068, 2.058, 4.734], [6.118, 8.296, 4.325], [10.508, 2.63, 10.372], [2.023, 6.728, 2.979], [5.764, 3.598, 5.666], [7.818, 2.016, 6.578], [9.782, 9.99, 0.056], [5.52, 10.068, 1.089], [0.979, 7.109, 7.582], [3.771, 7.336, 4.69], [6.084, 7.597, 8.342], [5.963, 1.937, 10.612]], "Si": [[4.541, 10.221, 7.62], [2.851, 6.106, 4.225], [3.438, 6.445, 10.402], [9.138, 3.494, 10.529], [6.426, 0.573, 0.538]], "Ti": [[4.992, 3.54, 0.383], [7.812, 7.514, 3.976], [10.635, 9.472, 4.111]], "Zr": [[0.075, 0.622, 9.696], [2.336, 2.011, 6.111], [1.165, 9.011, 0.461]]}}, "structure_relaxed_by_dft": {"cubic_cell_side_angstrom": 10.744, "positions_angstrom": {"Hf": [[0.179, 4.118, 4.879], [1.606, 4.931, 1.903], [8.882, 8.508, 1.087], [7.738, 4.084, 5.707], [1.795, 3.298, 9.946], [6.041, 10.013, 3.158], [7.392, 6.124, 9.149], [7.703, 4.86, 2.362], [9.891, 1.292, 6.316], [5.412, 7.544, 6.236], [7.32, 1.295, 8.531], [1.258, 9.181, 7.109], [5.012, 3.48, 3.54], [5.073, 4.207, 7.979], [1.272, 1.417, 2.401], [0.096, 6.262, 9.516], [2.449, 5.602, 7.3], [8.444, 1.571, 3.334], [2.737, 8.906, 3.541], [9.473, 7.265, 6.511], [5.61, 1.504, 5.939], [5.736, 8.741, 10.024]], "O": [[1.134, 9.618, 9.089], [9.554, 5.24, 5.96], [8.561, 3.421, 1.293], [3.789, 0.699, 6.855], [2.737, 8.912, 1.601], [6.08, 10.52, 7.185], [9.477, 0.185, 4.615], [5.669, 2.3, 7.896], [1.945, 3.01, 1.316], [4.397, 9.989, 9.182], [1.777, 5.506, 5.333], [1.047, 0.366, 6.404], [10.408, 7.476, 0.292], [4.539, 2.521, 1.902], [10.098, 9.157, 6.775], [3.158, 3.662, 7.074], [1.185, 4.72, 8.575], [6.705, 0.688, 4.402], [9.347, 0.741, 8.182], [9.53, 7.853, 4.503], [7.059, 4.937, 7.471], [4.517, 5.826, 6.595], [2.001, 7.198, 10.205], [7.874, 9.116, 2.786], [7.097, 10.534, 9.994], [9.156, 6.908, 8.447], [0.679, 4.962, 0.227], [7.452, 7.704, 10.57], [4.236, 10.081, 3.885], [10.706, 4.696, 3.028], [9.054, 5.051, 10.026], [8.113, 2.75, 9.487], [3.715, 5.832, 8.879], [1.297, 8.589, 5.062], [3.347, 5.174, 0.67], [7.174, 3.214, 3.605], [7.363, 5.593, 4.281], [9.311, 2.842, 4.804], [10.624, 8.969, 2.365], [1.613, 1.696, 8.853], [6.017, 4.74, 9.843], [1.314, 0.344, 0.667], [0.432, 2.846, 6.552], [10.121, 1.507, 2.357], [3.908, 8.846, 6.88], [5.842, 4.694, 1.853], [3.847, 3.308, 9.71], [7.253, 0.811, 1.873], [7.535, 7.429, 6.078], [3.49, 4.77, 3.559], [8.322, 6.743, 2.241], [4.599, 7.418, 0.104], [1.482, 2.593, 4.23], [1.47, 10.543, 3.6], [4.055, 2.064, 4.719], [6.093, 8.282, 4.31], [10.489, 2.632, 10.335], [2.003, 6.724, 2.969], [5.751, 3.589, 5.654], [7.8, 2.014, 6.557], [9.758, 9.987, 0.061], [5.495, 10.034, 1.095], [0.969, 7.096, 7.543], [3.76, 7.326, 4.692], [6.059, 7.588, 8.32], [5.928, 1.927, 10.578]], "Si": [[4.508, 10.196, 7.61], [2.842, 6.099, 4.209], [3.437, 6.427, 10.386], [9.106, 3.472, 10.514], [6.389, 0.566, 0.532]], "Ti": [[4.988, 3.53, 0.387], [7.786, 7.505, 3.98], [10.602, 9.445, 4.104]], "Zr": [[0.076, 0.621, 9.676], [2.335, 2.014, 6.1], [1.179, 8.989, 0.452]]}}, "run_times": ["melt and quench on the learned potential PET-MAD-S 1.6 (with VASP's single points, to correct its pressure), 6 runs (99 to 102 atoms): 5,337 to 6,764 s each on 4 vCPUs (AMD EPYC).", "r²SCAN+rVV10 relaxation in VASP, 6 runs (99 to 102 atoms): 444 to 1,483 s each on 16 vCPUs (AMD EPYC, Intel Xeon).", "r²SCAN response to a field in VASP, 4 runs (99 to 102 atoms): 871 to 3,867 s each on 16 vCPUs (AMD EPYC, Intel Xeon).", "r²SCAN+rVV10 force constants in VASP, 4 runs (99 to 102 atoms): 694 to 1,059 s each on 16 vCPUs (AMD EPYC, Intel Xeon).", "r²SCAN+rVV10 elastic constants in VASP, 6 runs (99 to 102 atoms): 1,194 to 2,071 s each on 16 vCPUs (AMD EPYC, Intel Xeon).", "HSE06 levels in VASP, 4 runs (99 to 102 atoms): 153 to 322 s each on 16 vCPUs (AMD EPYC, Intel Xeon).", "r²SCAN optical spectrum in VASP, 4 runs (99 to 102 atoms): 590 to 945 s each on 16 vCPUs (AMD EPYC, Intel Xeon)."]}